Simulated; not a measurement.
{"formula": "AgCl2", "space_group": "C2/m", "property": "Bader charges", "method": {"name": "r²SCAN+rVV10, with Bader's analysis of the density", "program": "our DFT code", "known_error": "In our tests on over 100 crystals, our DFT code's and VASP's mean charges of an element differed by 0.01 e in the median, and by about 0.3 e at most, in perchlorates, where our DFT code's match a calculation with all the electrons."}, "notes": ["A Bader charge is not an oxidation state: in a salt it's usually smaller, and in an alloy it also counts how the atoms share the space.", "Our own script averages the atoms' charges, and gives any maximum of the density on a bond between two like atoms of a non-metal or metalloid to those atoms.", "The remaining notes are on the crystal's structure and ground state.", "Without a U, the gap in r²SCAN+rVV10 of a compound with moments on an open d shell can be several times too narrow.", "r²SCAN+rVV10 can choose the wrong magnetic order, or give one to a crystal that really has none."], "caution": "The crystal's structure or ground state is in some doubt; see the notes after the results.", "structure": {"cell": {"a": 7.164, "b": 3.561, "c": 6.73, "beta": 123.28}, "sites": [["Ag", "2a", 0, 0, 0], ["Cl", "4i", 0.5061, 0, 0.2556]], "relaxed_in": "r²SCAN+rVV10", "starting_structure": "a calculated one, made by putting other elements into a structure from the Materials Project or the Crystallography Open Database and relaxing it with the learned potential PET-OMat"}, "values": {"mean_charges_e": {"Ag": 0.83, "Cl": -0.42}, "mean_basin_volumes_Å3": {"Ag": 17.1, "Cl": 27.3}}, "ground_state": {"method": "r²SCAN+rVV10", "program": "our DFT code", "energy_above_hull_meV_per_atom": 7, "magnetic_order": "antiferromagnetic"}, "notes_on_the_results": {"notes": ["The remaining notes are on the crystal's structure and ground state.", "Learned potentials relaxed some other structures of this formula and put them higher, and DFT didn't calculate them, so one may still be lower.", "A non-collinear magnetic order, of which none was calculated, is likely to be lower.", "In its magnetic order, a distortion shifts atoms by up to 0.02 Å, which is averaged out in the structure that is given."]}, "run_times": {"this_property": ["Our DFT code, r²SCAN+rVV10 single point with Bader charges (12 atoms, 1,000 k-points, spin-polarised): 99 s on 16 vCPUs (Intel Xeon)."]}}